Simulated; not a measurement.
{"formula": "Mg5Rh4Au", "space_group": "P4/mmm", "property": "surface energy and work function", "of": {"face": "(0 0 1)", "termination": "half a plane of Au, with Mg at 1.71 Å beneath it as cut"}, "method": {"name": "r²SCAN on a slab", "program": "dft", "known_error": "In our r²SCAN tests, work functions were 0.2 eV too low on average and up to 0.7 (37 faces of 16 crystals), and five elements' mean surface energies within 21% of measurement; compounds' are untested."}, "notes": ["The surface stress is rough: in our test on one face of a metal, it went from 0.8 to 1.9 N/m with the mesh and the thickness.", "The cut leaves half of one plane on each side, and a face that ends in a whole plane can have very different values.", "The cut breaks 40.5 Mg–Au (2.80 Å), 10.1 Au–Au (3.14 Å) and 10.1 Rh–Au (3.14 Å) bonds per nm², for the two new faces together.", "The slab is bare and stoichiometric. A learned potential (PET-OMat) chose its cut and starting positions, from which r²SCAN relaxed it. A reconstruction may have been missed, and no other thickness was tried.", "The values leave out spin–orbit coupling."], "structure": {"cell": {"a": 3.143, "c": 15.406}, "sites": [["Mg", "1a", 0, 0, 0], ["Mg", "2g", 0, 0, 0.1961], ["Mg", "2g", 0, 0, 0.3891], ["Rh", "2h", 0.5, 0.5, 0.0984], ["Rh", "2h", 0.5, 0.5, 0.2963], ["Au", "1d", 0.5, 0.5, 0.5]], "relaxed_in": "r²SCAN", "starting_structure": "a calculated one from the Alexandria database", "slab": {"atoms": 20, "thickness_A": 15.4, "surface_cell": {"a": 3.14, "b": 6.29, "gamma": 90.0}}}, "values": {"surface_energy_J_per_m2": 1.3, "work_function_eV": 4.16, "tensile_surface_stress_averaged_over_directions_N_per_m": 1.2, "outer_atoms_move_out_from_slab_middle_A": {"Au": -0.17}}, "ground_state": {"method": "r²SCAN", "program": "dft", "energy_above_hull_meV_per_atom": 15, "magnetic_order": "none"}, "notes_on_the_results": {"notes": ["Another cut of this face gives 1.24 J/m², as the mean of its two sides."]}, "run_times": {"this_property": ["The learned potential PET-OMat, first guess at the structure, which DFT may not use (10 atoms): 7 s on 4 vCPUs (AMD EPYC).", "The learned potential PET-OMat, screening and relaxations of candidate slabs, 3 runs (at most 112 atoms): from 31 s (1 face) to 3.9 min (15 faces) on 16 vCPUs, summing to 5.8 min.", "r²SCAN relaxation in a fixed cell, 5 runs (cell with vacuum): from 9 s (10 atoms, 144 k-points, 4 steps) to 4.7 min (80 atoms, 18 k-points, 5 steps) on 16 vCPUs (Intel Xeon), summing to 9.2 min.", "r²SCAN single point (10 atoms, 324 k-points, cell with vacuum): 65 s on 4 vCPUs (Intel Xeon).", "r²SCAN single point, 9 runs: from 22 s (10 atoms, 1,620 k-points) to 3.5 min (80 atoms, 36 k-points, cell with vacuum) on 16 vCPUs, summing to 11 min.", "Together these used 6.9 vCPU-hours.", "These runs were for 5 cuts of its faces together."]}}